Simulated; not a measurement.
{"formula": "Zn2WMoO6", "space_group": "P2_1/c", "property": "band gap and magnetic moments under pressure", "method": {"name": "r²SCAN+U (U = 3 eV on W and 2.7 eV on Mo), from cells of slightly less and more volume with the shape and atoms relaxed, at 0 K", "program": "dft", "known_error": "In our tests of r²SCAN on nine mostly stiff crystals without moments, the gap's dE/d ln V was on average 1.0 eV from the measured one and its dE/dP 7 meV per GPa, though a soft crystal's error per GPa can be many times that, and those tests say nothing of a magnet's slopes."}, "notes": ["The slopes leave out spin–orbit coupling, which can change them.", "The remaining notes are on the crystal's structure and ground state.", "The gap in r²SCAN+U may be too narrow, but a U on Mo or W can also open a gap in a crystal that is really a metal.", "The magnetic orders were compared without spin–orbit coupling, which is strong on W, and can change which is lowest.", "r²SCAN+U can choose the wrong magnetic order, or give one to a crystal that really has none."], "caution": "Some of these results are doubtful; see the notes after them.", "structure": {"cell": {"a": 5.278, "b": 5.291, "c": 9.305, "beta": 123.53}, "sites": [["Zn", "4e", 0.2681, 0.0217, 0.7511], ["W", "2a", 0, 0, 0], ["Mo", "2d", 0.5, 0, 0.5], ["O", "4e", 0.0818, 0.1784, 0.424], ["O", "4e", 0.2581, 0.6581, 0.4397], ["O", "4e", 0.3588, 0.1057, 0.2403]], "relaxed_in": "r²SCAN+U (U = 3 eV on W and 2.7 eV on Mo)", "starting_structure": "a calculated one from the Alexandria database"}, "values": {"gap_slope_with_pressure_meV_per_GPa": -2.8, "gap_slope_with_log_volume_eV": 0.59, "least_direct_gap_slope_with_log_volume_eV": 0.53, "log_moment_slope_with_log_volume": 0.11, "hydrostatic_bulk_modulus_GPa": 210}, "ground_state": {"method": "r²SCAN+U", "program": "dft", "energy_above_hull_meV_per_atom": 83, "band_gap_eV": 1.37, "band_gap_with_spin_orbit_eV": 1.38, "magnetic_order": "ferromagnetic"}, "notes_on_the_results": {"notes": ["With 2% less and more volume (steps of 0.02 in ln V), and the shape and atoms relaxed, in the same magnetic order, the pressure changes by +4.38 and −4.01 GPa, which is a bulk modulus of 210 GPa. Each 1% of volume changes a by 0.32%, b by 0.28% and c by 0.39%, and the angles too.", "The r²SCAN+U gap changes by −13 meV when squeezed and by +11 meV when stretched, so dE/d ln V is 0.59 eV and dE/dP is −2.8 meV per GPa.", "The least direct gap changes by −11 meV when squeezed and by +10 meV when stretched, so its dE/d ln V is 0.53 eV and its dE/dP is −2.5 meV per GPa.", "The integral of the spin density's size, which is 0.42 μB per atom, changes by −0.22% when squeezed and by +0.24% when stretched, so d ln m/d ln V is 0.11. The net moment doesn't change.", "A slope of under 1 eV in the volume is within the method's error, so even its sign is unsure."]}, "run_times": {"this_property": ["r²SCAN+U relaxation in a fixed cell, 7 runs (20 atoms, 200 k-points, spin-polarised): from 27 s (2 steps) to 1.8 min (5 steps) on 16 vCPUs, summing to 6.4 min.", "r²SCAN+U single point with band energies, 3 runs (20 atoms, 200 k-points, spin-polarised): from 25 s (bands at 71 k-points) to 53 s (bands at 69 k-points) on 16 vCPUs, summing to 1.9 min.", "Together these used 2.2 vCPU-hours."]}}